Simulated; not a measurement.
{"formula": "RuOF2", "space_group": "Immm", "property": "electronic permittivity and Born charges", "method": {"name": "HSE06 perturbation theory, with the ions held, on the structure from r²SCAN+rVV10, in its magnetic order and averaged over that order's domains", "program": "dft", "known_error": "In our tests of HSE06 on 15 magnetic insulators, beside four in which it gave no value or didn't finish, the electronic permittivity was typically 6% from the measured one, and no crystal's mean error was much over 10%, except in two compounds of Eu, whose values were 20 and 51% too high, but no tested crystal was made of layers or chains or had a moment on a 4d or 5d metal."}, "notes": ["The indices and the reflectance, at normal incidence, hold well below the gap and above the vibrations, and the polarisability is by Clausius and Mossotti's relation. A single permittivity is a mean over directions, and the single index and the reflectance follow from the mean electronic permittivity. The principal indices are listed lowest first, and the birefringence is their spread.", "Tensors have x along a and y in the plane of a and b, and a Born tensor is that of the atom at its site's listed position, with a row for each direction of the field.", "The structure's stability wasn't tested in HSE06.", "The remaining notes are on the crystal's structure and ground state.", "Without a U, the gap in r²SCAN+rVV10 of a compound with moments on an open d shell can be several times too narrow.", "r²SCAN+rVV10 can choose the wrong magnetic order, or give one to a crystal that really has none."], "caution": "Some of these results are doubtful; see the notes after them.", "structure": {"cell": {"a": 3.139, "b": 3.636, "c": 8.354}, "sites": [["Ru", "2a", 0, 0, 0], ["O", "2d", 0.5, 0, 0.5], ["F", "4j", 0.5, 0, 0.1519]], "relaxed_in": "r²SCAN+rVV10", "starting_structure": "a calculated one from the Open Quantum Materials Database"}, "values": {"electronic_permittivity": 13.4, "refractive_index": 3.66, "principal_refractive_indices": [1.587, 1.95, 5.816], "birefringence": 4.229, "reflectance_below_the_gap": 0.326, "electronic_polarisability_Å3_per_formula_unit": 9.16, "electronic_permittivity_tensor": [[3.8, 0, 0], [0, 33.8, 0], [0, 0, 2.52]], "born_charges_e": [{"site": "Ru", "mean": 8.09, "tensor": [[4.71, 0, 0], [0, 17.52, 0], [0, 0, 2.05]]}, {"site": "O", "mean": -5.44, "tensor": [[-0.69, 0, 0], [0, -15.21, 0], [0, 0, -0.43]]}, {"site": "F", "mean": -1.32, "tensor": [[-2.01, 0, 0], [0, -1.15, 0], [0, 0, -0.81]]}]}, "ground_state": {"method": "r²SCAN+rVV10", "program": "dft", "energy_above_hull_meV_per_atom": 32, "magnetic_order": "antiferromagnetic"}, "notes_on_the_results": {"notes": ["Light that passes straight through the layers has indices of 1.950 and 5.816, which differ by 3.866.", "Where the gap without exact exchange is narrow or closed, as it is here, HSE06's electronic permittivity can be far off.", "The remaining notes are on the crystal's structure and ground state.", "The ground state leaves out spin–orbit coupling, which is strong on Ru, and can change or remove the moments, and with them the order and any gap."]}, "run_times": {"this_property": ["HSE06 single point (8 atoms, 90 k-points, spin-polarised): 10 s on 16 vCPUs (AMD EPYC).", "HSE06 DFPT permittivity and Born charges with their ground state (8 atoms, 90 k-points, further k-points of its own for the field's response, spin-polarised): 2.8 min on 16 vCPUs (AMD EPYC).", "Together these used 47 vCPU-minutes."]}}